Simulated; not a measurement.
{"formula": "Re3B", "space_group": "Cmcm", "property": "the elastic constants, and the bulk, shear and Young's moduli", "method": {"name": "small strains, starting from the crystal as relaxed in vdW-DF3-opt2", "program": "VASP 6.6.1", "run_in": "vdW-DF3-opt2", "as_run": ["VASP strained the relaxed crystal, in vdW-DF3-opt2."], "by_quantity": ["elastic constant C₁₁, elastic constant C₁₂, elastic constant C₁₃, elastic constant C₃₃, elastic constant C₄₄, elastic constant C₆₆: vdW-DF3-opt2; from a calculation that gave no moduli"], "in_general": "The cell is strained slightly along each independent direction, its atoms are relaxed, and the elastic constants are read from the stresses, in the ground state's own method and magnetic order. The moduli are Hill's means for a dense polycrystal at 0 K. They say how a perfect crystal gives at first, and nothing of when it yields or breaks. Our DFT code, VASP or ABINIT gives the forces and stresses, and our own scripts fit the constants to them. Outside our DFT code they also relax the atoms, and they correct VASP's stress for its cutoff.", "caveats": ["This is the usual orthorhombic Re₃B. A monoclinic form has been made under high pressure, of which we have no coordinates."]}, "notes": ["VASP strained the relaxed crystal, in vdW-DF3-opt2."], "caution": "Some of these results are doubtful; see the notes after them.", "values": {"bulk_modulus_in_GPa": null, "shear_modulus_in_GPa": null, "Young's_modulus_in_GPa": null}, "structure": {"cell": {"a": 2.894, "b": 9.373, "c": 7.306}, "sites": [["Re", "4c", 0, 0.0753, 0.25], ["Re", "8f", 0, 0.3671, 0.065], ["B", "4c", 0, 0.7544, 0.25]], "relaxed_in": "vdW-DF3-opt2", "starting_structure": "a measured one from the Crystallography Open Database"}, "notes_on_the_results": {"notes": ["Elastic constants in GPa (atoms relaxed under strains of about 2%, x along a and y in the plane of a and b): C₁₁ = 601, C₁₂ = 273, C₁₃ = 268, C₂₂ = 596, C₂₃ = 285, C₃₃ = 565, C₄₄ = −53.2, C₅₅ = 248, C₆₆ = 236.", "The crystal is mechanically unstable, and has no moduli: the strain ε₄ lowers its energy.", "A strain moves atoms by up to 0.10 Å, so a constant may depend on the strain's size."], "on_the_method": {"caveats": ["The crystal is mechanically unstable, and has no moduli: the strain ε₄ lowers its energy."]}}, "run_times": {"this_calculation": ["The learned potential PET-OMat, finite-difference Hessian to precondition DFT's relaxation, 7 runs (8 atoms): 10 to 13 s each on 4 vCPUs (AMD EPYC), summing to 83 s.", "VASP, vdW-DF3-opt2 relaxation in a fixed cell for the elastic constants, 7 runs (8 atoms, 5,290 k-points): from 22 min (3 steps) to 2.4 h (5 steps) on 16 vCPUs, summing to 9.4 h.", "VASP, vdW-DF3-opt2 single point for the elastic constants (8 atoms, 5,290 k-points): 11 min on 16 vCPUs (Intel Xeon).", "Together these used 153 vCPU-hours."]}}